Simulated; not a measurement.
{"formula": "Pd3Te2", "space_group": "R32", "property": "optical response and colour of a metal", "method": {"name": "r²SCAN", "program": "dft", "known_error": "In our tests on 21 metals, its reflectance near 633 nm missed the measured one by 4 percentage points in the median, but by 19 to 28 in copper, TiN and AuAl₂, and in an earlier test by 38 in VN."}, "notes": ["The spectrum is that of independent particles, without local fields or spin–orbit coupling. The free electrons' damping isn't calculated, but taken as 0.1 eV. The transitions between bands are smeared by 0.1 eV, and their lifetimes, which would smooth peaks and dips, are left out.", "A reflectance is a flat surface's at normal incidence, and the colour is that of its mirror reflection in daylight. They and ε are means over polarisations. The film is free-standing and has that mean ε, and the sunlight is AM1.5G. The sphere is far smaller than the wavelength, and a value for a range is a mean over photon energy. The dip is the lowest clear local minimum from 390 to 750 nm, and its place is only rough.", "The lowest plasmon is taken as the first energy at which ε₁ rises through zero with an ε₂ under 2, or under 5 if that zero is sharp. The strongest peak of energy loss can lie far higher. Over 8 eV ε₁ often grazes zero, so the plasmon can be many eV wide, and another zero could have counted. Its energy hasn't been tested against measurement."], "structure": {"cell": {"a": 6.8, "c": 8.066}, "sites": [["Pd", "9d", 0.2451, 0, 0], ["Te", "6c", 0, 0, 0.2611]], "relaxed_in": "r²SCAN", "starting_structure": "a calculated one from the Open Quantum Materials Database"}, "values": {"unscreened_plasma_energy_of_free_electrons_eV": 3.73, "polarisation_of_plasmon_and_onset": "none, as they are those of the mean ε", "lowest_plasmon_eV": 15.58, "interband_onset_eV": null, "reflectance_percent": {"450 nm": 51, "550 nm": 62, "633 nm": 55, "650 nm": 57}, "permittivity_at_633_nm": {"ε1": -4.0, "ε2": 16}, "dip_in_reflectance": {"wavelength_nm": 620, "reflectance_percent": 55}, "interband_ε2": {"0.5 eV": 28, "0.75 eV": 48, "1 eV": 44, "1.25 eV": 32, "1.5 eV": 20, "2 eV": 16, "3 eV": 6.8, "5 eV": 6.4}, "plasmonic_quality_−ε1/ε2_at_633_nm": 0.25, "colour_CIELAB": {"L*": 81, "a*": -6, "b*": 8, "C*": 10}, "sunlight_absorbed_by_an_opaque_piece_percent": 41, "daylight_through_a_10_nm_film_percent": 29, "width_of_hyperbolic_range_eV": 0.0, "absorption_of_a_small_sphere_in_water_um2_per_um3": {"400 to 700 nm": 26, "700 to 1350 nm": 5.4}, "mean_interband_ε2_from_800_to_2500_nm": 37}, "ground_state": {"method": "r²SCAN", "program": "dft", "energy_above_hull_meV_per_atom": 0, "magnetic_order": "none"}, "notes_on_the_results": {"notes": ["The free electrons' plasma energy is 3.73 eV (3.7 across c and 3.8 along c). The mean ε₁ first rises through zero at 0.49 eV, but with an ε₂ of 38 that is too damped to count as a plasmon. The lowest zero that is sharp, or has little loss, is the plasmon at 15.58 eV.", "Up to 8 eV, the mean ε₂ of the transitions between bands has local peaks of 48 at 0.8 eV and 6.5 at 5.0 eV. It is already over 1 at 0.3 eV, the lowest energy that is looked at, so no onset is given. A clear window, in which it stays under 1 just above the plasmon, is looked for only where the plasmon lies under 5 eV.", "At 633 nm, depending on the polarisation, it reflects 59% across c and 49% along c, a contrast of 10 points.", "Between 0.5 and 5 eV, a small sphere of it in water absorbs with its most prominent peak at 3.33 eV, where its cross-section for each volume is 55 μm² per μm³ and ε is −2.5 + 5.0i for the polarisation that absorbs most. The sphere's plasmon needs ε₁ near −3.5 and a small ε₂.", "From 6.79 eV to 7.40 eV, ε₁ is negative for one polarisation and positive for another, and that is the widest of several such stretches. But to count as hyperbolic it has to be larger in size than ε₂ in both, and no such range is 0.05 eV wide. Within that stretch it comes nearest at 6.86 eV, where ε is −0.37 + 5.1i across c and 0.44 + 5.6i along c."]}, "run_times": {"this_property": ["r²SCAN single point with independent-particle optics (5 atoms, 9×9×9 k-mesh, 47 empty bands): 15 min on 4 vCPUs (AMD EPYC)."]}}